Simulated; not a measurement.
{"formula": "Ba3NbP4", "space_group": "Pnma", "property": "orbital make-up of the electronic states", "method": {"name": "r²SCAN+rVV10, with Löwdin's projections of the states", "program": "our DFT code", "known_error": "In our tests on 61 crystals, our DFT code and VASP agreed within 0.05 eV on a centre and 1 point on a share nine times in ten, but another choice of orbitals often changes a share by 10 to 60% of itself, and typically moves a centre by 0.1 eV, or by 0.3 for an early metal's d and 0.7 for a metal's p."}, "notes": ["Our DFT code projects the states on free atoms' orbitals, made orthogonal by Löwdin's method, and our own script averages over energy, so counts and shares are approximate.", "A shell's centre is the mean energy of the middle 80% of its filled states, over all its element's atoms, and its marks are the means around their 10% and 90% points. Its count includes its share of the bonds, so a formally empty shell has one too.", "Energies are from the Fermi level, and states are counted down to −17 eV. A shell may have gaps between its marks, so its centre is a mean and needn't be a level. Weight in a distant band can pull a mark far out, and the centre too.", "Densities of states are of both spins, and are converged to about 5%, except beside narrow peaks and in dips. Those at the Fermi level are averaged over about 0.1 eV, so beside a steep edge they take in its tail.", "The rest of the states lies in shells that aren't named, such as most elements' outer s, or in no orbital, as between the atoms. Most metals' empty p shells aren't projected on, so their neighbours' counts and shares take in part of that weight.", "The empty d shell of Ba is projected on for the shares, and not for the counts.", "The d shell of Ba is wide enough to take in part of the neighbours' states, so its weight at the Fermi level can be too high.", "These states are calculated without spin–orbit coupling, which would split Ba 5p."], "caution": "Some of these results are doubtful; see the notes after them.", "structure": {"cell": {"a": 8.842, "b": 10.628, "c": 9.81}, "sites": [["Ba", "4c", 0.1549, 0.25, 0.0832], ["Ba", "8d", 0.0481, 0.5449, 0.3102], ["Nb", "4c", 0.2579, 0.25, 0.5252], ["P", "4c", 0.0189, 0.25, 0.415], ["P", "4c", 0.2038, 0.25, 0.7578], ["P", "8d", 0.1251, 0.5449, 0.9859]], "relaxed_in": "r²SCAN+rVV10", "starting_structure": "a calculated one from the Alexandria database"}, "values": {"filled_shells": {"Ba 5p": {"electrons_per_atom": 6.0, "centre_eV": -13.71, "lower_mark_eV": -14.1, "upper_mark_eV": -12.8}, "Nb 4d": {"electrons_per_atom": 4.3, "centre_eV": -2.88, "lower_mark_eV": null, "upper_mark_eV": -1.2}, "P 3p": {"electrons_per_atom": 4.2, "centre_eV": -2.58, "lower_mark_eV": -4.7, "upper_mark_eV": -1.4}}, "states_at_the_fermi_level_per_eV_per_atom": 0.12, "mean_states_per_eV_per_atom_in_ranges_from_the_fermi_level": {"−1.5 to 0 eV": 0.3, "−0.3 to 0 eV": 0.13, "0 to 0.3 eV": 0.19, "0 to 1.5 eV": 0.51}, "shares_at_the_fermi_level_percent": {"P 3p": 37, "Nb 4d": 32, "Ba 5d": 19, "the rest": 12}, "states_at_the_fermi_level_per_eV_per_atom_of_its_element": {"Ba 5d": 0.063, "Nb 4d": 0.31, "P 3p": 0.091}}, "ground_state": {"method": "r²SCAN+rVV10", "program": "our DFT code", "energy_above_hull_meV_per_atom": 59, "magnetic_order": "none"}, "notes_on_the_results": {"notes": ["Part of Nb 4d lies far down, among the s bands, which pull its lower mark down to −7.0 eV, so that isn't given as a value.", "Averaged over about 0.1 eV, the curve that gives the ranges' means has 0.048 at its own Fermi level, so the figures at the Fermi level depend much on how the states are smeared and sampled.", "Within 1.5 eV of the Fermi level the density of states, per eV and atom and averaged over about 0.1 eV, is highest (0.95) at −1.40 eV. Within 1.5 eV of the Fermi level it is lowest (0.040) at −0.90 eV.", "The remaining notes are on the crystal's structure and ground state.", "The ground state's bands, in r²SCAN+rVV10, touch or overlap only slightly, and that functional can close a real gap."]}, "run_times": {"this_property": ["Our DFT code, r²SCAN+rVV10 single point with density of states, 2 runs (32 atoms, 4×4×4 k-mesh, 392-point k-mesh for the density of states): 4.4 to 5.4 min each on 16 vCPUs (AMD EPYC).", "Of these, the runs added for the analysis of the shells (methods run: r²SCAN+rVV10) used 70 vCPU-minutes.", "Of these, the runs added for the analysis of the Fermi level (methods run: r²SCAN+rVV10) used 87 vCPU-minutes.", "A calculation may also rest on runs that weren't added for it."]}}